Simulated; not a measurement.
{"formula": "CrZrTaO6", "space_group": "P4_2nm", "property": "magnetic ordering temperature, exchange couplings and magnons", "method": {"name": "r²SCAN+U (U = 1 eV on Cr) fit to collinear orders' energies, with a classical Monte Carlo", "program": "The DFT code and UppASD 6.0.2", "known_error": "On oxides and fluorides with a U it was mostly too low, and came within a quarter of the measured ordering temperature for 7 of 9 in our first test but only 1 of 11 in a second, where it gave 0.1 to 2 times the measured one, and it was far too high for a ferromagnetic iodide."}, "notes": ["These values belong to the calculated collinear order, which may well not be the real one, and another order would have others.", "The couplings are from the energies of collinear orders, with the relaxed crystal held. 14 runs were made, in cells of up to 36 atoms. The k-meshes have 24 to 75 points.", "The model leaves out anisotropy, which can hold a collinear order against a small gain.", "The Curie–Weiss temperature is much rougher than an ordering temperature, and can have the wrong sign where couplings compete.", "A coupling's neighbours are the number of such pairs that an atom of its first site has, on average.", "With the same couplings, quantum spins S would have mean-field and Curie–Weiss temperatures (S + 1)/S times as large as these classical ones.", "With a U the couplings and magnons may still be too strong. Classical spins order too low, which can hide that in the temperature.", "The values leave out spin–orbit coupling.", "The remaining notes are on the crystal's structure and ground state.", "In our tests on oxides, the gap in r²SCAN with a U missed measured ones by 0.5 eV on average, and was about as often too wide as too narrow.", "r²SCAN+U can choose the wrong magnetic order, or give one to a crystal that really has none."], "caution": "Some of these results are doubtful; see the notes after them.", "structure": {"cell": {"a": 4.723, "c": 9.304}, "sites": [["Cr", "2a", 0, 0, 0], ["Zr", "2a", 0, 0, 0.3306], ["Ta", "2a", 0, 0, 0.6658], ["O", "4c", 0.1876, 0.1876, 0.833], ["O", "4c", 0.1988, 0.1988, 0.5095], ["O", "4c", 0.2008, 0.2008, 0.161]], "relaxed_in": "r²SCAN+U (U = 1 eV on Cr)", "starting_structure": "a calculated one from the Alexandria database"}, "values": {"neel_temperature_K": null, "mean_field_temperature_K": null, "curie_weiss_temperature_K": -8.6, "model_keeps_the_order": false, "magnon_bandwidth_meV": null, "mean_spins_with_what_they_induce_μB": {"Cr": 3.0}, "chief_couplings": [{"pair": "Cr–Cr", "distance_Å": 4.72, "neighbours": 4, "spins": "half opposed", "J_meV": 0.0}, {"pair": "Cr–Cr", "distance_Å": 5.73, "neighbours": 4, "spins": "half opposed", "J_meV": -0.19}, {"pair": "Cr–Cr", "distance_Å": 5.73, "neighbours": 4, "spins": "half opposed", "J_meV": -0.03}, {"pair": "Cr–Cr", "distance_Å": 6.68, "neighbours": 2, "spins": "opposed", "J_meV": -0.67}, {"pair": "Cr–Cr", "distance_Å": 9.3, "neighbours": 2, "spins": "parallel", "J_meV": 0.01}]}, "ground_state": {"method": "r²SCAN+U", "program": "dft", "energy_above_hull_meV_per_atom": 32, "magnetic_order": "antiferromagnetic"}, "notes_on_the_results": {"notes": ["They are fitted to E = −Σ J e·e over pairs of unit vectors, so a positive J favours parallel spins. There are 5 couplings, out to 9.3 Å, which take in those of longer bonds. The fit has no separate term for 3 bonds within that reach. The fit misses the energies by 0.00 meV per spin, where those energies span 1.8 meV per spin.", "All of one atom's couplings add up to: Cr +1.35 meV. In such a sum each counts as positive where it favours this order. In the model, parallel spins lie 1.8 meV per spin above this order, with the structure held.", "Cooled in UppASD, the model ends in a spiral or canted state, 0.04 meV per spin below this order. That gain is 5.1% of the cooled state's energy. In that state the Cr–Cr pairs at 5.73 Å that are parallel in this order have a mean cosine of −0.16, and the Cr–Cr pairs at 5.73 Å that are opposed in this order have a mean cosine of −0.16.", "In a classical Monte Carlo (UppASD) the cooled state orders at 1.1 K, against 5.5 K in mean field. Since that state isn't the collinear order that was calculated, neither of its temperatures is given as a value. Many other orders have almost the same energy, and the order in which the simulated sample began may only be frozen in, so the Monte Carlo's figure is an upper bound."]}, "run_times": {"this_property": ["r²SCAN+U single point, 5 runs (36 atoms, spin-polarised): from 20 s (24 k-points) to 30 s (32 k-points) on 16 vCPUs (AMD EPYC), summing to 2.2 min.", "r²SCAN+U single point, 9 runs (spin-polarised): from 28 s (18 atoms, 75 k-points) to 57 s (36 atoms, 32 k-points) on 4 vCPUs (AMD EPYC), summing to 7.0 min.", "UppASD, classical Heisenberg Monte Carlo temperature scan with the model's ground state (4 spins and 32 couplings per cell, supercells of some thousands of spins): 43 s on 16 vCPUs (AMD EPYC).", "Together these used 75 vCPU-minutes."]}}